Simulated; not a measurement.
{"formula": "Cs2RbPuF6", "space_group": "Fm-3m", "property": "refractive index and optical absorption", "method": {"name": "r²SCAN by independent particles, moved to HSE06's gap, without excitons, local fields, phonons or spin–orbit coupling", "program": "dft", "known_error": "We have no test on magnets, and in our tests on 54 other crystals with direct gaps over 1.2 eV, it missed the refractive index measured below the gap by 3% on average."}, "notes": ["Spin–orbit coupling, which is left out, splits a partly filled f shell, and may change the gap and this spectrum markedly.", "The onsets share the error of HSE06's gap. We have no test on such magnets, and in our tests on four magnetic dioxides of actinides HSE06 missed the measured gap by 0.3 eV on average.", "The remaining notes are on the crystal's structure and ground state.", "A partly filled 5f shell has several states in r²SCAN, and a calculation can end in one that is up to 0.1 eV per atom above the lowest, with another gap and another ranking of the magnetic orders.", "r²SCAN puts the filled 5f levels of plutonium too high and the empty ones too low, so the real gap may be much wider than r²SCAN's, as it was by 1.5 to 2 eV in our tests of three dioxides.", "With spin–orbit coupling a gap in r²SCAN is usually too narrow, so it needn't be nearer the real one than the gap without.", "r²SCAN can choose the wrong magnetic order, or give one to a crystal that really has none."], "caution": "Some of these results are doubtful; see the notes after them.", "values": {"refractive_index_at_long_wavelengths": 1.48, "electronic_permittivity": 2.19, "refractive_index_at_589_nm": 1.49, "abbe_number": 63, "onset_of_direct_absorption_at_1_per_μm_eV": 5.32, "onset_above_band_gap_eV": 2.11, "onset_of_direct_absorption_at_10_per_μm_eV": 5.59, "direct_absorption_at_589_nm_per_μm": 0, "efficiency_of_an_ideal_solar_cell_0.5_μm_thick_by_direct_absorption_percent": 0.1}, "structure": {"cell": {"a": 9.857}, "sites": [["Cs", "8c", 0.25, 0.25, 0.25], ["Rb", "4a", 0, 0, 0], ["Pu", "4b", 0.5, 0.5, 0.5], ["F", "24e", 0.2694, 0, 0]], "relaxed_in": "r²SCAN", "starting_structure": "a calculated one from the Alexandria database"}, "ground_state": {"method": "r²SCAN", "program": "dft", "energy_above_hull_meV_per_atom": 35, "magnetic_order": "ferromagnetic", "kind_of_order_is_decided_in_this_method": false}, "notes_on_the_results": {"notes": ["Every transition is moved up by 1.74 eV, which makes the least direct gap 3.21 eV, as in HSE06. That is also its band gap.", "The transition across r²SCAN's least direct gap, at L, is forbidden or nearly so: its Kane energy 2|p|²/m is under 0.01 eV. No transition at that point up to 3.0 eV higher has a mean Kane energy of 1 eV.", "Direct absorption that is under 1 per μm, but can still matter in a thick piece, begins at the least direct gap of 3.21 eV.", "Some polarisation reaches 1 per μm at 5.23 eV, and at 5.33 eV all of them do, a spread of 0.10 eV.", "Up to 10 eV, the mean ε₂, smoothed by 0.1 eV, has peaks of 0.67 at 5.8 eV and 0.27 at 8.7 eV.", "The shift exceeds the gap that it corrects, so the strength of the absorption near the edge is uncertain. Where that absorption is strong, the index is uncertain too, even at long wavelengths. In a magnet one shift for all transitions is crude, and those within an ion's own shell, which colour many such crystals, are missing. Its magnetic order, with its orbitals, has less symmetry than the given structure, and so adds to any difference between polarisations. Domains, or warmth, would average that part out. With Pu, spin–orbit coupling could lower the edge by anything from almost nothing to about 1.2 eV, and no value from this spectrum is corrected for that. If p, d or f levels of Pu form a band edge, spin–orbit coupling mixes them, which can brighten a weak or forbidden transition, though not one that parity forbids, and can shrink the spread between polarisations. r²SCAN misplaces the f levels of Pu, so the transitions from or to them are unreliable.", "The order of its spins splits polarisations that the given structure makes alike, so the spread of the onsets is unsure, and the birefringence may owe something to that order.", "The remaining notes are on the crystal's structure and ground state.", "The ground state's moments on plutonium are the spins alone, without the orbital moments that spin–orbit coupling brings. The real moments on plutonium, and their order, may be quite different, or they may vanish.", "The magnetic order is undecided, since the lowest states are too close to rank with confidence.", "A distortion to a lower symmetry strains the crystal by up to 0.7% and shifts atoms by up to 0.02 Å, which is averaged out in the structure that is given."]}, "run_times": {"this_property": ["HSE06 single point with band energies, 2 runs (10 atoms, 3×3×3 k-mesh, bands at 6 k-points, spin-polarised): 81 s to 1.7 min each on 16 vCPUs (Intel Xeon).", "PBEsol+U single point, 2 runs (10 atoms, 16 k-points, spin-polarised): 4 to 10 s each on 4 vCPUs.", "PBEsol+U search for the lowest filling of the orbitals (10 atoms, 16 k-points, spin-polarised, light settings): 14 s on 4 vCPUs (AMD EPYC).", "r²SCAN single point with independent-particle optics, 2 runs (10 atoms, 200 k-points, spin-polarised): 32 s (1 k-point for the optics, 28 empty bands) and 8.4 min (57 empty bands, k·p interpolation between the k-points) on 4 vCPUs (AMD EPYC).", "Together these used 87 vCPU-minutes."]}}